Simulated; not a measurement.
{"formula": "Mo2CrB2", "space_group": "Immm", "property": "plasma frequency and Fermi velocity", "method": {"name": "r²SCAN", "program": "The DFT code and BoltzTraP2 26.3.1", "known_error": "In our tests on 28 metals, its plasma frequencies missed the measured ones by 13% in the median and were mostly too high, most of all in the magnets Fe and FeSn, at 1.7 and 2.6 times the measured."}, "notes": ["BoltzTraP2 interpolated the bands from 1718 irreducible k-points. The sums over the Fermi surface are at 300 K, without spin–orbit coupling. The plasma frequency is Drude's, unscreened. All electrons are taken to have one mean free path λ, which isn't calculated. Correlations that make electrons heavier are left out.", "These are the figures of the magnetic order that is given, and can change much with that order.", "The remaining notes are on the crystal's structure and ground state.", "r²SCAN puts the magnetic metals Cr, Fe and Co too low in energy beside many of their compounds, so one that has been made can seem unstable, most of all where that element is among its competing phases."], "caution": "The crystal's structure or ground state is in some doubt; see the notes after the results.", "structure": {"cell": {"a": 3.07, "b": 4.754, "c": 7.209}, "sites": [["Mo", "4i", 0, 0, 0.2936], ["Cr", "2b", 0, 0.5, 0.5], ["B", "4g", 0, 0.3091, 0]], "relaxed_in": "r²SCAN", "starting_structure": "a calculated one from the Alexandria database"}, "values": {"plasma_frequency_eV": 4.59, "rms_fermi_velocity_1e5_m_per_s": 3.85, "resistivity_times_mean_free_path_1e-16_ohm_m2": 9.8, "lowest_plasma_frequency_eV": 4.17, "highest_plasma_frequency_eV": 5.02, "resistivity_times_mean_free_path_along_best_axis_1e-16_ohm_m2": 8.17, "resistivity_times_mean_free_path_along_worst_axis_1e-16_ohm_m2": 11.6, "spin_polarisation_of_current_percent": -3}, "ground_state": {"method": "r²SCAN", "program": "dft", "energy_above_hull_meV_per_atom": 50, "magnetic_order": "ferromagnetic", "kind_of_order_is_decided_in_this_method": false}, "notes_on_the_results": {"notes": ["The plasma frequency is 5.02 eV along b, 4.54 along a and 4.17 along c, with a root mean square of 4.59.", "The resistivity times λ is 8.17 × 10⁻¹⁶ Ω m² along b, 10.3 along a and 11.6 along c, with a harmonic mean of 9.80.", "The mean plasma frequency is 3.20 eV for the majority spin and 3.30 eV for the minority spin, which add in squares. In these sums the two spins have 0.29 and 0.29 states per eV and atom, with root-mean-square velocities of 3.79 and 3.91 × 10⁵ m/s. With one relaxation time, the current's spin polarisation is 3%, in favour of the minority spin.", "The remaining notes are on the crystal's structure and ground state.", "The crystal lies 50 meV per atom above another structure of this formula, one from the Materials Project in space group P4/mbm.", "The magnetic order is undecided, since the lowest states are too close to rank with confidence. DFT often gives a metal weak moments that the real one lacks, so this one's may not be real."]}, "run_times": {"this_property": ["r²SCAN single point with band energies, 6 runs (5 atoms, 1,728 k-points, spin-polarised): from 12 s (bands at 244 k-points) to 15 s (bands at 859 k-points) on 16 vCPUs (AMD EPYC), summing to 77 s.", "BoltzTraP2, band interpolation and Boltzmann transport, 3 runs (5 atoms, 10 bands): from 15 s (605 irreducible k-points) to 28 s (1,718 irreducible k-points) on 4 vCPUs (AMD EPYC), summing to 59 s.", "Together these used 24 vCPU-minutes."]}}